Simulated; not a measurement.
{"formula": "Rb2KUF6", "space_group": "P2_1/c", "property": "band gap", "method": {"name": "HSE06, without phonons or spin–orbit coupling", "program": "dft", "known_error": "We have no test on such magnets, and in our tests on four magnetic dioxides of actinides HSE06 missed the measured gap by 0.3 eV on average."}, "notes": ["Spin–orbit coupling, which is left out, splits a partly filled f shell, and may change this gap markedly.", "The remaining notes are on the crystal's structure and ground state.", "The ground state's moments on uranium are the spins alone, without the orbital moments that spin–orbit coupling brings. The real moments on uranium, and their order, may be quite different, or they may vanish.", "r²SCAN+U can choose the wrong magnetic order, or give one to a crystal that really has none."], "caution": "The crystal's structure or ground state is in some doubt; see the notes after the results.", "structure": {"cell": {"a": 6.609, "b": 6.832, "c": 11.34, "beta": 124.38}, "sites": [["Rb", "4e", 0.2263, 0.0528, 0.7454], ["K", "2a", 0, 0, 0], ["U", "2d", 0.5, 0, 0.5], ["F", "4e", 0.1681, 0.1896, 0.4499], ["F", "4e", 0.2463, 0.7264, 0.4328], ["F", "4e", 0.3769, 0.0513, 0.2656]], "relaxed_in": "r²SCAN+U (U = 1 eV on uranium)", "starting_structure": "a calculated one from the Alexandria database"}, "values": {"band_gap_eV": 1.59, "gap_type": "direct", "valence_top_at": "Γ", "conduction_bottom_at": "Γ", "least_direct_gap_eV": 1.59, "band_gap_with_spin_orbit_eV": null, "sizes_of_the_largest_moments_within_atomic_spheres_μB": {"U": 2.48}}, "ground_state": {"method": "r²SCAN+U", "program": "dft", "energy_above_hull_meV_per_atom": 37, "band_gap_eV": 0.88, "band_gap_with_spin_orbit_eV": 0.62, "magnetic_order": "ferromagnetic", "kind_of_order_is_decided_in_this_method": false}, "notes_on_the_results": {"notes": ["Both edges belong to the majority spin.", "HSE06 with spin–orbit coupling isn't set up here for magnets. The change that the coupling makes in r²SCAN+U would leave a gap of 1.33 eV, but what it does to this partly filled shell there needn't hold in HSE06.", "The remaining notes are on the crystal's structure and ground state.", "The magnetic order is undecided, since the lowest states are too close to rank with confidence.", "The gap depends on the order: in r²SCAN+U and on the same k-points, another state, with opposed spins and no net moment, has a gap that is 0.06 eV wider."]}, "run_times": {"this_property": ["HSE06 single point with band energies (20 atoms, 24 k-points, bands at 4 k-points, spin-polarised): 18 min on 16 vCPUs (Intel Xeon).", "HSE06 single point with band energies (20 atoms, 24 k-points, bands at 4 k-points, spin-polarised): 13 min on 32 vCPUs (Intel Xeon).", "PBEsol+U single point, 2 runs (20 atoms, 8 k-points, spin-polarised): 18 s to 3.7 min each on 4 vCPUs (Intel Xeon).", "PBEsol+U search for the lowest filling of the orbitals (20 atoms, 8 k-points, spin-polarised, light settings): 4.2 min on 4 vCPUs (Intel Xeon).", "Together these used 13 vCPU-hours."]}}